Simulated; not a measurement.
{"formula": "Zn2GeSe4", "space_group": "I-42m", "property": "effective masses", "method": {"name": "r²SCAN without spin–orbit coupling or phonons, as the bare bands' conductivity masses, averaged over each edge's carriers at 300 K", "program": "The DFT code and BoltzTraP2 26.3.1", "known_error": "In our tests against HSE06 with spin–orbit coupling, r²SCAN's mean masses were 8% off for the electrons of 12 semiconductors and 13% off for the holes of nine, which were mostly too light."}, "notes": ["A carrier's mass is the harmonic mean over directions.", "The distance to the next band is the least at one k-point, among the states within 0.1 eV of the edge.", "The remaining notes are on the crystal's structure and ground state.", "The gap in r²SCAN is typically 20 to 30% too narrow, by our tests."], "values": {"electron_mass_mₑ": 0.32, "electron_masses_by_direction_mₑ": {"in the ab plane": 0.28, "along c": 0.45}, "electron_density_of_states_mass_mₑ": 0.32, "effective_density_of_conduction_states_at_300_K_per_cm3": 4.5e+18, "conduction_bottom_at": "Γ", "distance_to_the_next_conduction_band_eV": 0.98, "hole_mass_mₑ": 0.9, "hole_masses_by_direction_mₑ": {"in the ab plane": 0.94, "along c": 0.84}, "hole_density_of_states_mass_mₑ": 2.4, "effective_density_of_valence_states_at_300_K_per_cm3": 9.1e+19, "valence_top_at": "Γ", "distance_to_the_next_valence_band_eV": 0.01}, "structure": {"cell": {"a": 5.699, "c": 10.571}, "sites": [["Zn", "4d", 0, 0.5, 0.25], ["Ge", "2a", 0, 0, 0], ["Se", "8i", 0.2484, 0.2484, 0.3833]], "relaxed_in": "r²SCAN", "starting_structure": "a calculated one from the Materials Project"}, "ground_state": {"method": "r²SCAN", "program": "dft", "energy_above_hull_meV_per_atom": 10, "magnetic_order": "none"}, "run_times": {"this_property": ["r²SCAN single point with band energies (7 atoms, 75 k-points, bands at 38 k-points): 9 s on 4 vCPUs (AMD EPYC).", "r²SCAN single point with band energies, 5 runs (7 atoms, 75 k-points): from 13 s (bands at 204 k-points) to 15 s (bands at 320 k-points) on 16 vCPUs (AMD EPYC), summing to 70 s.", "BoltzTraP2, band interpolation and Boltzmann transport (7 atoms, 4 bands, 715 irreducible k-points): 18 s on 4 vCPUs (AMD EPYC).", "Together these used 20 vCPU-minutes."]}}